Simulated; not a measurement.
{"material": "Pb(001) on Mo₂C(110) (ζ-Fe₂N structure)", "family": "metal films on conducting carbides and nitrides", "design": {"metal": "Pb(001)", "substrate": "Mo2C(110)"}, "interface": "Pb(001) on Mo₂C(110) (ζ-Fe₂N structure)", "metal_structure": "fcc", "model": "A clean film on a clean face, at 0 K. It is strained to a common cell with at least six of its atoms to a layer, and never to a smaller one or a multiple of that, even where the two lattices match, so it usually meets the face at many different sites. The work of adhesion is the work to part them, or twice the metal's surface energy if that is less. The contact angle follows from it by the Young–Dupré equation.", "method": "r²SCAN+rVV10 with PAW at 450 eV, in the DFT code. The learned potential PET-MAD searched for the face's reconstruction and the film's placing, and DFT relaxed the lowest that it found, with the ceramic's lower half held and the film's outer layers rigid. There is no dipole correction. Each material's crystal and surface energy, and an insulator's band edges, were calculated once beforehand, and aren't among this design's timed runs.", "check_against_measurements": {"summary": "The work of adhesion was compared with published wetting, mostly read at second hand (Samsonov 1980, Xiao 1996, Nicholas 1998, Frage 2002, and others). Nearly all is of liquid drops, whose works were divided by 0.78, the median ratio of the liquids' measured tensions to the calculated surface energies. Only six pairs on these crystals were scored, too few for a verdict. Changes between Ag, Cu, Co and Ni on TiN were 0.89 J/m² off, against 1.68 for predicting none. The one change of substrate was 2.7 J/m² off, against a single doubtful angle for Co on ZrN, so the least change is supported only for a change of metal. On TiN and TiC, Ag, Cu, Co and Sn came out 0.5 to 1.2 J/m² too high. Pairs that reacted in the laboratory or were disputed were left out, though some are allowed here, such as Co on TiC. The angle was not scored, and the height is unchecked. Those six are all on the rock salt structure. Two that were found later, Cu on Mo₂C and Ag on Ti₂SnC, were missed by 0.1 and 0.2 J/m². The second was calculated to wet fully, so its value is just twice silver's surface energy. The other structures are unchecked, as are films of Sb, Bi and compounds.", "properties": {"work of adhesion": {"bar": "missed, with an error in a change of 1.30 J/m² where at most 0.45 was allowed, on 4 independent changes where 8 were needed", "least_change_taken_as_resolved": "1.5 J/m²"}}}, "known_limit": "The work to part is the strained film's, while the metal's surface energy is the unstrained one. The contact angle, the cap on the work of adhesion and any interface energy therefore mix the two, and may be biased where the strain changes the film's area by over 5%, as it does in this cell. The size of that bias wasn't calculated.", "caution": "Some of these results are doubtful; see the notes after them.", "work_of_adhesion_J_per_m2": 0.93, "work_to_part_J_per_m2": 2.15, "work_to_part_before_sides_relax_J_per_m2": 2.8, "work_to_part_by_PET_MAD_J_per_m2": 1.7, "given_back_as_sides_relax_J_per_m2": {"film": 0.33, "ceramic": 0.31}, "contact_angle_degrees": 0, "metal_surface_energy_J_per_m2": 0.47, "ceramic_surface_energy_mean_of_both_faces_J_per_m2": 3.33, "first_layer_above_highest_ceramic_atom_angstrom": 1.78, "first_layer_to_nearest_ceramic_atom": {"Pb–Mo": {"least_angstrom": 2.77, "mean_angstrom": 2.85, "film_atoms": 6, "film_atoms_near_the_least": 6, "near_means_within_angstrom": 0.35}, "Pb–C": {"least_angstrom": 2.62, "mean_angstrom": 3.19, "film_atoms": 6, "film_atoms_near_the_least": 2, "near_means_within_angstrom": 0.35}}, "in_the_top_angstrom_of_a_cell_of_the_bare_face": "4 Mo and 2 C", "area_angstrom2": 79.7, "film_principal_strains": [0.0492, 0.0314], "angle_as_laid_between_film_shortest_in_plane_bond_and_face_shortest_repeat_degrees": 44.5, "k_mesh": [5, 2, 1], "crystals": ["Mo₂C is indexed in Pbcn, with a = 4.718 Å, b = 6.040 Å, c = 5.197 Å, as DFT relaxed it. It started from the Materials Project's entry mp-1552, which PET-MAD relaxed first."], "structure_relaxed_by_PET_MAD": {"cell_angstrom": [[0.0, 5.197, 0.0], [-15.329, 0.0, 0.0], [0.0, 0.0, 30.406]], "elements": ["Mo", "Mo", "Mo", "Mo", "Mo", "Mo", "Mo", "Mo", "C", "C", "C", "C", "C", "C", "C", "C", "Mo", "Mo", "Mo", "Mo", "Mo", "Mo", "Mo", "Mo", "Mo", "Mo", "Mo", "Mo", "Mo", "Mo", "Mo", "Mo", "C", "C", "C", "C", "C", "C", "C", "C", "Mo", "Mo", "Mo", "Mo", "Mo", "Mo", "Mo", "Mo", "Mo", "Mo", "Mo", "Mo", "Mo", "Mo", "Mo", "Mo", "C", "C", "C", "C", "C", "C", "C", "C", "Mo", "Mo", "Mo", "Mo", "Mo", "Mo", "Mo", "Mo", "Pb", "Pb", "Pb", "Pb", "Pb", "Pb", "Pb", "Pb", "Pb", "Pb", "Pb", "Pb", "Pb", "Pb", "Pb", "Pb", "Pb", "Pb", "Pb", "Pb", "Pb", "Pb", "Pb", "Pb"], "positions_angstrom": [[-3.366, 2.209, 5.5], [-11.03, 2.209, 5.5], [-7.199, 0.388, 5.5], [-14.864, 0.388, 5.5], [-0.824, 3.112, 6.356], [-8.489, 3.112, 6.356], [-4.656, 4.683, 6.356], [-12.32, 4.683, 6.356], [-2.696, 4.009, 5.951], [-10.36, 4.009, 5.951], [-6.528, 3.788, 5.952], [-14.193, 3.788, 5.952], [-0.053, 1.306, 7.166], [-7.717, 1.306, 7.166], [-3.885, 1.293, 7.166], [-11.549, 1.293, 7.166], [-1.97, 0.374, 7.127], [-9.634, 0.374, 7.127], [-5.802, 2.224, 7.127], [-13.467, 2.224, 7.127], [-6.932, 4.766, 8.102], [-14.597, 4.766, 8.102], [-3.101, 3.03, 8.102], [-10.766, 3.03, 8.102], [-0.57, 2.206, 8.992], [-8.235, 2.206, 8.992], [-4.404, 0.393, 8.992], [-12.068, 0.393, 8.992], [-5.556, 3.013, 9.909], [-13.221, 3.013, 9.909], [-1.724, 4.783, 9.909], [-9.388, 4.783, 9.909], [-7.485, 3.898, 9.95], [-15.149, 3.898, 9.95], [-3.652, 3.898, 9.95], [-11.317, 3.898, 9.95], [-4.813, 1.292, 10.848], [-12.482, 1.295, 10.86], [-0.973, 1.305, 10.848], [-8.653, 1.308, 10.857], [-6.744, 0.404, 10.907], [-14.401, 0.389, 10.914], [-2.901, 2.194, 10.89], [-10.578, 2.201, 10.915], [-4.071, 4.793, 11.809], [-11.74, 4.795, 11.824], [-0.23, 2.989, 11.83], [-7.917, 3.015, 11.811], [-5.302, 2.206, 12.682], [-12.973, 2.175, 12.721], [-1.441, 0.375, 12.69], [-9.146, 0.421, 12.712], [-6.447, 4.852, 13.634], [-14.141, 4.799, 13.742], [-2.645, 2.946, 13.653], [-10.284, 2.98, 13.695], [-4.563, 3.895, 13.704], [-12.223, 3.901, 13.681], [-0.735, 3.884, 13.733], [-8.388, 3.926, 13.692], [-1.836, 1.291, 14.566], [-9.533, 1.35, 14.684], [-5.704, 1.302, 14.62], [-13.368, 1.23, 14.701], [-15.263, 2.13, 14.531], [-7.604, 2.159, 14.483], [-3.791, 0.477, 14.483], [-11.414, 0.443, 14.541], [-1.438, 4.752, 15.484], [-8.647, 4.909, 15.458], [-4.937, 2.924, 15.461], [-12.618, 2.926, 15.435], [-10.75, 4.386, 17.256], [-8.12, 7.602, 17.351], [-14.446, 4.39, 17.026], [-12.588, 6.95, 18.081], [-21.342, 5.07, 17.054], [-17.762, 7.423, 16.924], [-9.839, 7.102, 19.985], [-7.338, 4.514, 20.138], [-15.252, 7.396, 19.994], [-12.439, 4.441, 20.137], [-20.431, 7.518, 18.84], [-17.069, 4.869, 18.795], [-9.958, 4.56, 22.429], [-7.403, 7.158, 22.429], [-15.067, 4.56, 22.429], [-12.513, 7.158, 22.429], [-20.177, 4.56, 22.429], [-17.622, 7.158, 22.429], [-9.958, 7.158, 24.906], [-7.403, 4.56, 24.906], [-15.067, 7.158, 24.906], [-12.513, 4.56, 24.906], [-20.177, 7.158, 24.906], [-17.622, 4.56, 24.906]]}, "structure_relaxed_by_DFT": {"cell_angstrom": [[0.0, 5.197, 0.0], [-15.329, 0.0, 0.0], [0.0, 0.0, 30.406]], "elements": ["Mo", "Mo", "Mo", "Mo", "Mo", "Mo", "Mo", "Mo", "C", "C", "C", "C", "C", "C", "C", "C", "Mo", "Mo", "Mo", "Mo", "Mo", "Mo", "Mo", "Mo", "Mo", "Mo", "Mo", "Mo", "Mo", "Mo", "Mo", "Mo", "C", "C", "C", "C", "C", "C", "C", "C", "Mo", "Mo", "Mo", "Mo", "Mo", "Mo", "Mo", "Mo", "Mo", "Mo", "Mo", "Mo", "Mo", "Mo", "Mo", "Mo", "C", "C", "C", "C", "C", "C", "C", "C", "Mo", "Mo", "Mo", "Mo", "Mo", "Mo", "Mo", "Mo", "Pb", "Pb", "Pb", "Pb", "Pb", "Pb", "Pb", "Pb", "Pb", "Pb", "Pb", "Pb", "Pb", "Pb", "Pb", "Pb", "Pb", "Pb", "Pb", "Pb", "Pb", "Pb", "Pb", "Pb"], "positions_angstrom": [[-3.366, 2.209, 5.5], [-11.03, 2.209, 5.5], [-7.199, 0.388, 5.5], [-14.864, 0.388, 5.5], [-0.824, 3.112, 6.356], [-8.489, 3.112, 6.356], [-4.656, 4.683, 6.356], [-12.32, 4.683, 6.356], [-2.696, 4.009, 5.951], [-10.36, 4.009, 5.951], [-6.528, 3.788, 5.952], [-14.193, 3.788, 5.952], [-0.053, 1.306, 7.166], [-7.717, 1.306, 7.166], [-3.885, 1.293, 7.166], [-11.549, 1.293, 7.166], [-1.97, 0.374, 7.127], [-9.634, 0.374, 7.127], [-5.802, 2.224, 7.127], [-13.467, 2.224, 7.127], [-6.932, 4.766, 8.102], [-14.597, 4.766, 8.102], [-3.101, 3.03, 8.102], [-10.766, 3.03, 8.102], [-0.57, 2.206, 8.992], [-8.235, 2.206, 8.992], [-4.404, 0.393, 8.992], [-12.068, 0.393, 8.992], [-5.556, 3.013, 9.909], [-13.221, 3.013, 9.909], [-1.724, 4.783, 9.909], [-9.388, 4.783, 9.909], [-7.485, 3.898, 9.95], [-15.149, 3.898, 9.95], [-3.652, 3.898, 9.95], [-11.317, 3.898, 9.95], [-4.81, 1.289, 10.862], [-12.476, 1.293, 10.872], [-0.971, 1.302, 10.853], [-8.646, 1.315, 10.876], [-6.746, 0.429, 10.873], [-14.408, 0.404, 10.898], [-2.907, 2.171, 10.867], [-10.581, 2.182, 10.899], [-4.065, 4.782, 11.798], [-11.744, 4.782, 11.816], [-0.231, 2.984, 11.83], [-7.922, 3.038, 11.811], [-5.348, 2.221, 12.679], [-13.027, 2.188, 12.713], [-1.481, 0.353, 12.69], [-9.183, 0.42, 12.718], [-6.474, 4.858, 13.573], [-14.185, 4.791, 13.704], [-2.682, 2.919, 13.581], [-10.312, 2.99, 13.627], [-4.589, 3.916, 13.671], [-12.241, 3.92, 13.668], [-0.769, 3.859, 13.72], [-8.408, 3.92, 13.706], [-1.917, 1.268, 14.545], [-9.598, 1.348, 14.647], [-5.764, 1.322, 14.594], [-13.433, 1.253, 14.658], [-15.344, 2.117, 14.553], [-7.658, 2.159, 14.533], [-3.856, 0.47, 14.532], [-11.48, 0.441, 14.59], [-1.536, 4.696, 15.45], [-8.664, 4.944, 15.437], [-4.881, 2.927, 15.422], [-12.68, 2.952, 15.395], [-10.751, 4.29, 17.196], [-8.039, 7.594, 17.366], [-14.599, 4.262, 16.989], [-12.551, 6.872, 17.924], [-21.251, 5.073, 16.965], [-17.791, 7.372, 16.948], [-9.957, 7.189, 19.949], [-7.378, 4.631, 19.946], [-15.188, 7.31, 19.878], [-12.488, 4.512, 19.998], [-20.432, 7.487, 18.958], [-17.161, 4.86, 18.913], [-9.994, 4.586, 22.181], [-7.439, 7.185, 22.181], [-15.103, 4.586, 22.181], [-12.549, 7.185, 22.181], [-20.213, 4.586, 22.181], [-17.658, 7.185, 22.181], [-9.994, 7.185, 24.658], [-7.439, 4.586, 24.658], [-15.103, 7.185, 24.658], [-12.549, 4.586, 24.658], [-20.213, 7.185, 24.658], [-17.658, 4.586, 24.658]]}, "work_of_adhesion_is_capped": "The calculated work to part is larger than the metal's own work of cohesion, so the work of adhesion is the latter. The work to part is the interface's, and a margin of under about 0.1 J/m² doesn't settle which would break first.", "notes_on_the_results": {"warnings": ["The first layer's atoms have moved sideways against one another by 0.6 Å in rms, so that layer has turned or rearranged under the rest of the film, and the results are for that structure. In PET-MAD this placing takes 1.70 J/m² to part, against a median of 1.69 for all 16."]}, "run_times": ["search of a film's placings with PET-MAD (96 atoms): 46 s on 16 vCPUs (Intel Xeon).", "r²SCAN+rVV10 relaxation of a slab, 5 runs (24 to 96 atoms): 54 to 711 s each on 16 vCPUs (AMD EPYC, Intel Xeon)."]}